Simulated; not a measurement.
{"formula": "AgAlSn", "space_group": "P2_1/m", "property": "band gap", "method": {"name": "HSE06, without phonons or spin–orbit coupling", "program": "dft", "known_error": "In our tests HSE06 closed several narrow gaps, of up to 0.3 eV, and an optical one of 0.75 eV. A zero can also be false where the real crystal has a lower symmetry."}, "notes": ["The remaining notes are on the crystal's structure and ground state.", "r²SCAN puts grey tin, the reference for Sn, about 0.1 eV per atom too far below white tin, the metal (against the real difference in Mehl et al., arXiv:2010.07168). So a metal's formation energy can be about 0.1 eV too high for each Sn atom, as our fit to measured intermetallics also finds, with a wide scatter. That changes its energy above the hull only where elemental Sn is a competing phase."], "structure": {"cell": {"a": 3.023, "b": 4.017, "c": 10.136, "beta": 98.38}, "sites": [["Ag", "2e", 0.1536, 0.25, 0.303], ["Al", "2e", 0.2855, 0.25, 0.573], ["Sn", "2e", 0.4398, 0.25, 0.8765]], "relaxed_in": "r²SCAN", "starting_structure": "a calculated one from the Alexandria database"}, "values": {"band_gap_eV": 0.0, "band_gap_with_spin_orbit_eV": null}, "ground_state": {"method": "r²SCAN", "program": "dft", "energy_above_hull_meV_per_atom": 123, "band_gap_eV": 0.0, "band_gap_with_spin_orbit_eV": 0.0, "magnetic_order": "none"}, "notes_on_the_results": {"notes": ["HSE06 with spin–orbit coupling wasn't run, since so plain a metal would have no gap with it either.", "The remaining notes are on the crystal's structure and ground state.", "The crystal's structure is within 0.1 Å of space group Cmcm."]}, "run_times": {"this_property": ["HSE06 single point with band energies (6 atoms, 140 k-points, bands at 10 k-points): 21 s on 16 vCPUs (AMD EPYC)."]}}